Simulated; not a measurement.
{"formula": "SrNiTi(PO4)3", "space_group": "R3", "property": "phonon spectrum", "method": {"name": "harmonic phonons by finite displacements in r²SCAN+U", "program": "Our DFT code for the forces and phonopy 4.13 for the interpolation, with our own scripts for the force constants and sums", "known_error": "In our tests of r²SCAN, 11 of 136 crystals with a measured structure had an imaginary mode, and in 7 crystals whose lowest mode was at 20i to 73i cm⁻¹, VASP's lay within 9 cm⁻¹ of it."}, "notes": ["The force constants are from frozen waves at 4 distinct wavevectors, on a superlattice that is at least 16 Å across.", "The zone's boundary is listed only where a wave doubles the cell.", "The dispersion's lines are in the reciprocal axes of the conventional cell, and run from Γ up to the wave that doubles the primitive cell. A point with * is interpolated, which is least sure for the lowest branches, and can make a real mode imaginary. Without the LO–TO splitting, its longitudinal modes may be too low at ζ = 0, and any interpolated point is less sure. Only the lowest and the highest modes are listed, and … stands for the rest.", "A negative frequency is an imaginary one.", "Wavevectors q are in the reciprocal axes of the conventional cell.", "The remaining notes are on the crystal's structure and ground state.", "In our tests on oxides of divalent Mn or Ni, the gap in r²SCAN with a U was mostly too narrow, by up to 1.8 eV.", "r²SCAN+U can choose the wrong magnetic order, or give one to a crystal that really has none."], "caution": "Some of these results are doubtful; see the notes after them.", "values": {"has_imaginary_modes": true, "most_imaginary_frequency_cm-1": -24, "most_imaginary_at": "q = (0, 1/2, 1)", "highest_frequency_cm-1": 1186, "optical_frequencies_at_gamma_cm-1": [42, 42, 71, 71, 94, 94, 104, 122, 122, 133, 143, 157, 157, 159, 166, 169, 169, 179, 180, 180, 186, 186, 194, 203, 203, 206, 215, 223, 223, 243, 248, 248, 251, 260, 269, 269, 282, 282, 293, 294, 294, 318, 321, 321, 321, 337, 337, 352, 354, 354, 364, 368, 368, 406, 406, 412, 423, 434, 434, 461, 468, 468, 478, 514, 514, 526, 528, 528, 541, 541, 547, 553, 567, 567, 572, 614, 614, 623, 635, 635, 658, 938, 938, 945, 946, 946, 954, 966, 966, 975, 975, 982, 993, 993, 1009, 1012, 1012, 1062, 1086, 1086, 1122, 1129, 1129, 1155, 1185], "frequencies_at_zone_boundary_cm-1": {"q = (0, 1/2, 1)": [-24, 44, 49, 58, 75, 82, 87, 97, 105, 110, 117, 119, 126, 133, 138, 142, 144, 152, 160, 162, 166, 170, 172, 187, 190, 193, 201, 211, 214, 226, 228, 236, 239, 244, 255, 261, 269, 271, 272, 278, 281, 288, 296, 306, 319, 323, 325, 329, 343, 346, 351, 354, 354, 367, 376, 381, 390, 400, 408, 414, 444, 448, 458, 465, 470, 477, 513, 520, 526, 531, 533, 537, 543, 547, 553, 564, 568, 577, 618, 621, 624, 640, 645, 650, 936, 939, 947, 948, 954, 962, 964, 971, 972, 976, 993, 997, 1006, 1010, 1014, 1018, 1071, 1080, 1105, 1113, 1123, 1130, 1169, 1185], "q = (0, 0, 3/2)": [15, 15, 39, 39, 93, 93, 100, 103, 103, 113, 125, 125, 128, 128, 136, 143, 151, 158, 158, 165, 175, 175, 184, 186, 193, 193, 200, 206, 206, 223, 230, 230, 235, 254, 254, 264, 267, 267, 277, 281, 281, 287, 297, 297, 300, 324, 326, 326, 338, 338, 343, 343, 372, 372, 386, 398, 398, 398, 415, 440, 440, 441, 461, 461, 463, 479, 518, 518, 528, 528, 533, 548, 548, 548, 561, 561, 563, 568, 624, 624, 630, 630, 642, 655, 932, 932, 950, 950, 954, 961, 968, 968, 978, 978, 991, 991, 1007, 1012, 1012, 1021, 1084, 1086, 1086, 1101, 1128, 1128, 1170, 1186], "q = (1/2, 0, 1/2)": [37, 42, 49, 51, 79, 86, 90, 98, 102, 105, 110, 114, 119, 128, 142, 149, 151, 161, 162, 167, 177, 182, 185, 188, 190, 192, 197, 201, 211, 220, 225, 230, 242, 248, 253, 258, 264, 273, 276, 282, 284, 295, 299, 303, 306, 321, 325, 334, 342, 345, 352, 356, 360, 369, 379, 389, 393, 402, 406, 416, 442, 448, 459, 465, 469, 477, 516, 520, 524, 529, 532, 540, 546, 553, 553, 561, 564, 574, 623, 626, 632, 635, 643, 647, 936, 942, 944, 952, 955, 957, 966, 974, 975, 980, 991, 996, 1004, 1007, 1013, 1018, 1074, 1082, 1103, 1114, 1118, 1132, 1168, 1179]}, "dispersion_cm-1": {"(ζ, 0, 0)": {"ζ = 0": [0, 0, 0, 42, 42, 71, 71, 94, 94, 104, 122, 122, 133, 143, 157, 157, 159, 166, 169, 169, 179, 180, 180, 186, 186, "…", 1086, 1086, 1122, 1129, 1129, 1155, 1185], "ζ = 3/4*": [4, 30, 46, 55, 71, 88, 94, 98, 108, 110, 116, 125, 127, 135, 139, "…", 1109, 1125, 1130, 1170, 1183], "ζ = 3/2": [-24, 44, 49, 58, 75, 82, 87, 97, 105, 110, 117, 119, 126, 133, 138, "…", 1113, 1123, 1130, 1169, 1185]}, "(ζ, ζ, 0)": {"ζ = 0": [0, 0, 0, 42, 42, 71, 71, 94, 94, 104, 122, 122, 133, 143, 157, 157, 159, 166, 169, 169, 179, 180, 180, 186, 186, "…", 1086, 1086, 1122, 1129, 1129, 1155, 1185], "ζ = 1/3*": [30, 43, 49, 55, 69, 88, 91, 98, 98, 105, 112, 118, 123, 128, 132, "…", 1112, 1118, 1130, 1170, 1181], "ζ = 1/2": [-24, 44, 49, 58, 75, 82, 87, 97, 105, 110, 117, 119, 126, 133, 138, "…", 1113, 1123, 1130, 1169, 1185]}, "(0, 0, ζ)": {"ζ = 0": [0, 0, 0, 42, 42, 71, 71, 94, 94, 104, 122, 122, 133, 143, 157, 157, 159, 166, 169, 169, 179, 180, 180, 186, 186, "…", 1086, 1086, 1122, 1129, 1129, 1155, 1185], "ζ = 3/4*": [21, 26, 46, 46, 66, 69, 76, 100, 103, 106, 120, 125, 127, 143, 143, "…", 1109, 1128, 1129, 1166, 1184], "ζ = 3/2": [15, 15, 39, 39, 93, 93, 100, 103, 103, 113, 125, 125, 128, 128, 136, 143, 151, 158, 158, 165, 175, 175, 184, "…", 1086, 1086, 1101, 1128, 1128, 1170, 1186]}}, "density_of_states": {"bin_width_cm-1": 100, "percent_of_modes": [7, 17, 16, 13, 8, 11, 6, 0, 0, 11, 6, 5], "percent_imaginary": 0.2}, "mean_frequency_cm-1": null, "zero_point_energy_meV_per_atom": null, "vibrational_entropy_J_per_K_mol_atoms": null, "isochoric_heat_capacity_J_per_K_mol_atoms": null}, "structure": {"cell": {"a": 8.283, "c": 22.64}, "sites": [["Sr", "3a", 0, 0, 0], ["Sr", "3a", 0, 0, 0.4995], ["Ni", "3a", 0, 0, 0.1444], ["Ni", "3a", 0, 0, 0.6487], ["Ti", "3a", 0, 0, 0.346], ["Ti", "3a", 0, 0, 0.8505], ["P", "9b", 0.0065, 0.2933, 0.2475], ["P", "9b", 0.051, 0.6678, 0.4122], ["O", "9b", 0.0163, 0.8212, 0.0852], ["O", "9b", 0.0313, 0.2194, 0.1896], ["O", "9b", 0.0752, 0.8563, 0.694], ["O", "9b", 0.0773, 0.8641, 0.4014], ["O", "9b", 0.1541, 0.6871, 0.4708], ["O", "9b", 0.1626, 0.4731, 0.5753], ["O", "9b", 0.1805, 0.4503, 0.966], ["O", "9b", 0.202, 0.4619, 0.2598]], "relaxed_in": "r²SCAN+U (U = 2.4 eV on Ni and 1.4 eV on Ti)", "starting_structure": "a guess, made by putting other elements into a known structure and scaling its cell"}, "ground_state": {"method": "r²SCAN+U", "program": "our DFT code", "energy_above_hull_meV_per_atom": 66, "magnetic_order": "ferromagnetic"}, "notes_on_the_results": {"notes": ["Those differ slightly, which adds to the error of any difference between the runs, and can by itself fail a check.", "No Born charges could be had, so the LO–TO splitting is left out near Γ, and the top of each band of modes may be too low. So may the highest frequency, and any gap between the bands may be too wide or not be real.", "There are imaginary modes at 1 of the 4 wavevectors that were calculated. The lowest calculated mode is 24i cm⁻¹ at q = (0, 1/2, 1). It has 69% of its kinetic energy on Sr and 27% on O, and moves the atoms mostly perpendicular to c. Sr moves furthest. So the crystal would probably distort at 0 K, unless zero-point motion prevents it. Heat can make such a structure stable, which harmonic phonons can't show.", "The sums over the modes don't count as values, since they need every mode to be real. With every imaginary mode, which is 0.2% of all, taken as a real one of the same size, the sums over the zone give a mean frequency of 474 cm⁻¹, a zero-point energy of 88.2 meV per atom, and at 298 K an entropy of 17.5 and a heat capacity of 16.6 J/(K·mol of atoms). The lowest gap in the spectrum runs from 449 to 458 cm⁻¹.", "The forces are those of its calculated ferromagnetic order at 0 K.", "The remaining notes are on the crystal's structure and ground state.", "The crystal's relaxation began in space group R3c with 36 atoms in the primitive cell, and didn't keep that symmetry."]}, "run_times": {"this_property": ["Our DFT code, r²SCAN+U single point, 327 runs (spin-polarised): from 70 s (36 atoms, 128 k-points) to 12 min (72 atoms, 64 k-points) on 16 vCPUs, summing to 34 h.", "Our DFT code, PBEsol+U single point, 8 runs (spin-polarised): from 23 s (72 atoms, 12 k-points) to 8.1 min (72 atoms, 96 k-points) on 16 vCPUs (Intel Xeon), summing to 24 min.", "Our DFT code, PBEsol+U search for the lowest filling of the orbitals (72 atoms, 4 k-points, spin-polarised, light settings): 3.2 min on 16 vCPUs (Intel Xeon).", "Our DFT code, PBEsol+U single point (72 atoms, 12 k-points, spin-polarised): 2.0 min on 16 vCPUs (AMD EPYC).", "Our DFT code, PBEsol+U relaxation (72 atoms, 24 k-points, spin-polarised, 8 steps): 5.7 min on 16 vCPUs (Intel Xeon).", "Our DFT code, PBEsol+U single point with band energies, 3 runs (36 atoms, 108 k-points, spin-polarised): from 82 s (bands at 15 k-points) to 5.5 min (bands at 198 k-points) on 16 vCPUs, summing to 8.9 min.", "phonopy, phonon spectrum and thermal properties from given force constants (36 atoms): 5 s on 4 vCPUs (AMD EPYC).", "phonopy, phonon density of states from given force constants (36 atoms): 3 s on 4 vCPUs (AMD EPYC).", "phonopy, phonon dispersion from given force constants (36 atoms): 2 s on 4 vCPUs (AMD EPYC).", "Together these used 557 vCPU-hours."]}}